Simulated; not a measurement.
{"material": "perovskite NaTaO₃, stress-free", "wanted": "its permittivity, soft modes and gap, as a capacitor's dielectric", "series": ["perovskite ATaO₃, stress-free: A changes", "perovskite NaMO₃, stress-free: M changes"], "method": "Plane-wave PAW DFT in VASP 6.6.1 (a patched build, r10), at 0 K and without spin, in a neutral periodic cell, Na₄Ta₄O₁₂. It has a cutoff of 600 eV, mostly the GW potentials, a correction for Pulay stress, and 16 k-points, moved a quarter of a step off Γ. The learned potential PET-MAD searched for distortions from 34 shaken starts, and PBEsol relaxed its lowest 2 minima and went on from the lowest. Each functional relaxed the atoms and the lattice itself, and went on downhill wherever a vibration at Γ was unstable, alone or with a strain, whose stiffness was taken from the learned potential. So only distortions with this cell's period were tried. Force constants are by central differences: along all 57 directions in PBEsol, and along the soft and polar ones (17 in r²SCAN+rVV10 and 17 in the LDA) in the others, with PBEsol's between the rest. Optical permittivities and Born charges are by perturbation theory, which VASP doesn't have for meta-GGAs. So each permittivity that is labelled r²SCAN+rVV10 has that functional's structure and forces, but PBEsol's optical part and Born charges on that structure. For fields of 1 MV/cm, the atoms are relaxed at fixed strain under the field's forces on their zero-field Born charges, with the symmetry that the field leaves. Gaps are on a finer mesh through Γ. A hybrid's is for the r²SCAN+rVV10 structure, as PBEsol's gap there plus the hybrid's change from it on a coarse mesh. The dielectric-dependent hybrid is PBE0 with its share of exact exchange set to 1 over PBEsol's mean optical permittivity there. In r²SCAN+rVV10 the force on an atom of Na has a numerical ripple as it crosses the real-space grid. That was measured by sliding the whole crystal rigidly, at one k-point, and taken off the force constants, though some of it remains in the structure and in the values in a field. ", "definitions": "Permittivities are relative and at fixed strain, for one domain with classical ions at 0 K, and have no part from moving walls, hopping defects or carriers. a, b and c are the conventional axes of the ideal perovskite structure, as this cell deforms them. Where it shears them, values along a, b and c are along the three perpendicular directions that lie nearest to them. A mean is a third of the trace. A numerical range is for every force constant being 0.1 eV/Å² stiffer or softer, and a permittivity is given as over a value where a direction that carries a dipole is too flat to resolve. The permittivity between two fields is the change in electric displacement over the change in field, each applied to the relaxed cell. An axis's soft mode is the lowest transverse vibration that gives at least a tenth of the ions' permittivity along it, or else the one that gives most. Where several give about a tenth, a slight change in the forces can change which that is. A negative frequency is an imaginary one. A polar distortion is one that allows a polarisation which the ions on their ideal sites wouldn't, and may be only a dopant's off-centring. Shifts are from the nearest ideal sites, less the anions' mean shift. Their polarisation has no part from the electrons, and includes that of the atoms that move around a dopant or vacancy, which isn't ferroelectricity. Space groups hold within 0.012 Å, and coordinations are Hoppe's effective ones. A cell's framework is the bonds of the cations on Ta's sites, up to 1.3 times each one's mean length. The cell counts as its phase while it keeps most of the ideal framework's bonds, gains few others, and keeps roughly its shape, so it may be tilted, distorted, or rebuilt around a dopant.", "known_errors": ["Against measurements, where the first method is judged by marks that were set beforehand. In these checks alone, a cell with any polar distortion counts as having a 1/ε of 0, since none of the measured crystals is ferroelectric.", "1/ε of titanates and KTaO₃ at room temperature, in r²SCAN+rVV10, PBEsol and the LDA: 5 values are off by a mean 46%, 61% and 32%, or with signs −43%, −61% and −12% (mark 20%). That misses. Scored again afterwards, with each polar cell's own permittivity: 5 values are off by a mean 36%, 42% and 32%, or with signs −33%, −41% and −12%.", "1/ε of rutile, titanates and BaZrO₃ under 50 K, in r²SCAN+rVV10, PBEsol and the LDA: 6 values are off by a mean 32%, 49% and 31%, or with signs −27%, −49% and −2.7% (mark 20%). That misses.", "1/ε between undoped oxides or their axes, in r²SCAN+rVV10, PBEsol and the LDA: 20 changes are off by 23%, 24% and 26% of their mean size (mark 50%); the sign is right in 20, 20 and 20 of 20 (mark 80%). That passes. Scored again afterwards, with each polar cell's own permittivity: 20 changes are off by 24%, 26% and 26% of their mean size; the sign is right in 20, 19 and 20 of 20.", "Whether a crystal, alloy or strained film is ferroelectric when cold, in r²SCAN+rVV10, PBEsol and the LDA: it's right in 17, 15 and 17 of 19 (mark 80%). That passes.", "SrTiO₃'s permittivity between ±1 MV/cm at room temperature, from a fit that is probably extrapolated, and which of two directions in rutile a field lowers more, in r²SCAN+rVV10, PBEsol and the LDA: 1 value is off by 39%, 54% and 17%, or with signs 39%, 54% and 17% (mark 30%); the sign is right in 1, 1 and 1 of 1 (mark 100%). That misses.", "Undoped oxides' soft modes at room temperature, in r²SCAN+rVV10, PBEsol and the LDA: 11 values are off by a mean 17%, 27% and 15%, or with signs −14%, −27% and −9% (mark 15%). That misses.", "Undoped oxides' lattice constants at room temperature, in r²SCAN+rVV10, PBEsol and the LDA: 12 values are off by a mean 0.2%, 0.3% and 1.2%, or with signs −0.2%, −0.3% and −1.2% (mark 0.5%). That passes.", "Undoped oxides' optical permittivity, which for the first method is PBEsol's on its structure, in r²SCAN+rVV10, PBEsol and the LDA: 7 values are off by a mean 15%, 16% and 15%, or with signs 15%, 16% and 15% (mark 10%). That misses.", "Undoped oxides' gaps, mostly optical ones, in HSE06, the dielectric-dependent hybrid, r²SCAN+rVV10, PBEsol and the LDA: 18 values are off by a mean 8%, 6%, 29%, 42% and 40%, or with signs −2.6%, 3.0%, −29%, −42% and −40% (mark 10%); 11 changes are off by 38%, 20%, 38%, 48% and 43% of their mean size (mark 50%); the sign is right in 10, 11, 10, 9 and 10 of 11 (mark 80%). That passes.", "A ferroelectric cell's permittivity is that of one frozen domain. So a dopant or strain that makes it more polar can lower it here, and yet raise it at room temperature, by bringing the Curie point nearer. No such permittivity has a check against measurements.", "A finer k-mesh moved a soft mode's force constant by up to 0.1 eV/Å² in rutile, anatase and SrTiO₃, which is about 3% of a permittivity of 100, and 30% of one of 1,000. Equivalent axes can differ by as much. Four cases were repeated whole on finer meshes, which moved their gaps by under 1%.", "In the first 63 repeats in Quantum ESPRESSO, with other potentials, PBEsol's 1/ε differed by a median 3%. Soft crystals differed more: KTaO₃'s permittivity was about 330 here and 2,500 there, and BaO's 109 and 75.", "The learned potential slightly favours polar forms. Of the first 135 cells that were searched again from another seed, two ended lower, by 1 and 4 meV per formula unit. "], "doubts": ["Some of these results are doubtful; see the notes after them."], "static_permittivity_along_a_b_c": {"r²SCAN+rVV10": [122], "PBEsol": [172, 172, 165], "LDA": [110, 110, 116]}, "optical_permittivity_along_a_b_c": {"PBEsol on the r²SCAN+rVV10 structure": [5.3, 5.3, 5.28], "PBEsol": [5.28, 5.28, 5.27], "LDA": [5.32, 5.32, 5.31]}, "along b (the most polarisable axis in PBEsol)": {"static_permittivity's_numerical_range": {"r²SCAN+rVV10": [113, 127], "PBEsol": [158, 190], "LDA": [104, 116]}}, "its_share_of_the_ions'_permittivity": {"r²SCAN+rVV10": [0.46, 0.46, 0.9], "PBEsol": [0.52, 0.52, 0.92], "LDA": [0.43, 0.43, 0.84]}, "the_cell's_lowest_and_highest_optical_vibration_per_cm": {"PBEsol": [59, 938]}, "gap_eV": {"r²SCAN+rVV10": 3.29, "PBEsol": 2.68, "LDA": 2.8, "HSE06": 4.28, "dielectric-dependent hybrid": 4.5}, "dielectric-dependent_hybrid's_share_of_exact_exchange": 0.189, "space_group": {"r²SCAN+rVV10": "Pnma", "PBEsol": "Pnma", "LDA": "Pnma"}, "a_b_c_A": {"r²SCAN+rVV10": [3.866, 3.866, 3.871], "PBEsol": [3.889, 3.889, 3.894], "LDA": [3.845, 3.845, 3.849]}, "angles_deg": {"r²SCAN+rVV10": [90.0, 90.0, 90.8], "PBEsol": [90.0, 90.0, 90.6], "LDA": [90.0, 90.0, 90.9]}, "volume_per_formula_unit_A3": {"r²SCAN+rVV10": 57.84, "PBEsol": 58.88, "LDA": 56.91}, "mean_polar_shift_of_Ta_along_a_b_c_A": {"r²SCAN+rVV10": [0.0, 0.0, 0.0], "PBEsol": [0.0, 0.0, 0.0], "LDA": [0.0, 0.0, 0.0]}, "mean_angle_at_the_anions_that_join_octahedra_deg": {"r²SCAN+rVV10": 155.4, "PBEsol": 158.1, "LDA": 154.9}, "what_explains_them_in_r²SCAN+rVV10": {"by_element": {"Na": {"mean_bond_A": 2.517, "shortest_bond_A": 2.357, "coordination": 7.7, "largest_shift_A": 0.17, "mean_PBEsol_born_charge_along_a_b_c_e": [1.07, 1.07, 1.08]}, "Ta": {"mean_bond_A": 1.979, "shortest_bond_A": 1.978, "coordination": 6.0, "largest_shift_A": 0.0, "mean_PBEsol_born_charge_along_a_b_c_e": [8.32, 8.32, 8.32]}, "O": {"largest_shift_A": 0.43, "mean_PBEsol_born_charge_along_a_b_c_e": [-3.13, -3.13, -3.14]}}, "framework's_bonds": {"ideal": 24, "lost": 0, "new": 0}, "valence_edge": {"over_the_mean_potential_at_the_oxygen_cores_eV": 121.98, "elements'_shares": {"O": 0.98}}, "conduction_edge": {"over_the_mean_potential_at_the_oxygen_cores_eV": 125.27, "elements'_shares": {"Ta": 0.95, "O": 0.05}}}, "second_code": {"method": "PBEsol in Quantum ESPRESSO 7.5, with PseudoDojo's norm-conserving potentials at 100 Ry, on VASP's PBEsol structure and k-points. It has its own optical permittivity, Born charges and forces, with the ions free only along VASP's responses to fields. A negative inverse means that this structure is unstable there.", "1000_over_each_principal_static_permittivity": {"VASP": [5.0, 6.1, 6.9], "Quantum ESPRESSO": [2.6, 4.4, 4.5]}, "mean_optical_permittivity": {"VASP": 5.28, "Quantum ESPRESSO": 5.22}, "its_pressure_less_VASP's_GPa": -1.7}, "wholly_in_r²SCAN+rVV10": {"method": "The same structure and force constants, with r²SCAN+rVV10's own optical permittivity and Born charges, from finite fields on a k-mesh of their own. In tests in PBEsol, such meshes made the optical permittivity 2 to 3% too low.", "static_permittivity_along_a_b_c": [114, 114, 117], "optical_permittivity_along_a_b_c": [4.74, 4.74, 4.71]}, "r²SCAN+rVV10_structure": {"cell_A": [[3.838, 3.838, 0.0], [3.893, -3.893, 0.0], [0.0, 0.0, -7.741]], "fractional_positions": {"Na": "0.9945 0.9701 0.5000; 0.0055 0.0299 0.0000; 0.5055 0.4701 0.5000; 0.4945 0.5299 0.0000", "Ta": "0.0000 0.5000 0.7500; 0.0000 0.5000 0.2500; 0.5000 0.0000 0.7500; 0.5000 0.0000 0.2500", "O": "0.0739 0.5160 0.5000; 0.9261 0.4840 0.0000; 0.2910 0.2897 0.7879; 0.4261 0.0160 0.5000; 0.2910 0.2897 0.2121; 0.5739 0.9840 0.0000; 0.2090 0.7897 0.7879; 0.2090 0.7897 0.2121; 0.7910 0.2103 0.7121; 0.7090 0.7103 0.7121; 0.7910 0.2103 0.2879; 0.7090 0.7103 0.2879"}}, "notes_on_the_results": {"doubts": ["The two codes differ by over 25% on a principal 1/ε, since a mode so soft depends on the potentials."]}, "run_times": ["a search with the learned potential PET-MAD, 4 runs (10 to 20 atoms): 34 to 101 s each on 16 vCPUs (AMD EPYC).", "PBEsol permittivity and Born charges by perturbation theory in Quantum ESPRESSO (20 atoms): 1,174 s on 16 vCPUs (AMD EPYC).", "PBEsol forces on displaced atoms in Quantum ESPRESSO, 3 runs (20 atoms): 358 to 368 s each on 16 vCPUs (AMD EPYC)."]}